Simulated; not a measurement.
{"formula": "Ti2Cu2In", "space_group": "P4/mbm", "property": "a calculation that gave no result", "of": {"calculation": "magnetocrystalline anisotropy", "settings": {"functional": "r2SCAN", "self-consistent": false}}, "method": {"name": "magnetocrystalline anisotropy, for the crystal as relaxed in r²SCAN", "program": "dft"}, "notes": ["The remaining notes are on the crystal's structure and ground state.", "r²SCAN can give a metal moments that are too large, or that the real one lacks, and can choose the wrong order."], "structure": {"cell": {"a": 7.007, "c": 3.175}, "sites": [["Ti", "4g", 0.1665, 0.6665, 0], ["Cu", "4h", 0.3751, 0.8751, 0.5], ["In", "2b", 0, 0, 0.5]], "relaxed_in": "r²SCAN", "starting_structure": "a calculated one from the Alexandria database"}, "ground_state": {"method": "r²SCAN", "program": "dft", "energy_above_hull_meV_per_atom": 34, "magnetic_order": "antiferromagnetic"}, "notes_on_the_results": {"notes": ["The anisotropy is not settled, since the spins' response to spin–orbit coupling could not be solved.", "The remaining notes are on the crystal's structure and ground state.", "The crystal lies 34 meV per atom above another structure of this formula, one built by analogy with a form of Zr₂Cu₂In, in space group P4_2/mnm."]}, "run_times": {"this_calculation": ["r²SCAN single point with force-theorem magnetic anisotropy, stopped by an error (20 atoms, 162 k-points, spin-polarised): 2.0 min on 16 vCPUs (AMD EPYC)."]}}